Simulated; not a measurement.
{"formula": "ScPt2In", "space_group": "Fm-3m", "property": "Bader charges", "method": {"name": "r²SCAN, with Bader's analysis of the density", "program": "our DFT code", "known_error": "In our tests on over 100 crystals, our DFT code's and VASP's mean charges of an element differed by 0.01 e in the median, and by about 0.3 e at most, in perchlorates, where our DFT code's match a calculation with all the electrons."}, "notes": ["A Bader charge is not an oxidation state: in a salt it's usually smaller, and in an alloy it also counts how the atoms share the space.", "Our own script averages the atoms' charges, and gives any maximum of the density on a bond between two like atoms of a non-metal or metalloid to those atoms.", "Electrons between the atoms, as in an electride, count as an atom's unless the density has a maximum there.", "The values leave out spin–orbit coupling.", "The remaining notes are on the crystal's structure and ground state.", "A real form can lie above another if it is made at high pressure or temperature. DFT can also misrank two forms, as r²SCAN puts rutile above anatase, and hcp Co above bcc."], "values": {"mean_charges_e": {"Sc": 1.7, "Pt": -1.22, "In": 0.74}, "mean_basin_volumes_Å3": {"Sc": 9.9, "Pt": 22.5, "In": 15.3}}, "structure": {"cell": {"a": 6.547}, "sites": [["Sc", "4a", 0, 0, 0], ["Pt", "8c", 0.25, 0.25, 0.25], ["In", "4b", 0.5, 0.5, 0.5]], "relaxed_in": "r²SCAN", "starting_structure": "a calculated one from the Materials Project"}, "ground_state": {"method": "r²SCAN", "program": "our DFT code", "energy_above_hull_meV_per_atom": 12, "magnetic_order": "none"}, "notes_on_the_results": {"notes": ["The remaining notes are on the crystal's structure and ground state.", "The crystal lies 12 meV per atom above another structure of this formula, one from our own calculations in space group Pmma."]}, "run_times": {"this_property": ["Our DFT code, r²SCAN single point with Bader charges (4 atoms, 14×14×14 k-mesh): 4 s on 4 vCPUs (AMD EPYC)."]}}